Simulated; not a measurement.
{"formula": "Bi2Si2O7", "space_group": "C2/m", "property": "point defect", "of": {"defect": "N on O's site", "site": ["O", "8j", 0.2503, 0.1455, 0.251]}, "method": {"name": "r²SCAN supercell at one k-point, searched from several starting structures in PBEsol, corrected for its size, and set against HSE06's band edges", "program": "VASP 6.6.1, with our DFT code for the band edges and the permittivity, and pydefect 0.10.1 for the correction", "known_error": "Twenty-four acceptors' levels were 0.26 eV from measured ones on average, and mostly too deep, and localised holes were up to 0.8 eV too deep; formation energies were 0.5 eV off for Schottky and Frenkel pairs, nearly all in halides, and a like calculation of neutral oxygen vacancies was 0.8 eV off."}, "notes": ["Only the nearest neighbours are listed, so longer bonds may be left out. In such a compound of Bi, HSE06's gap may be too wide as well as too narrow, and the levels' depths err with it. The edges' error also passes into the formation energies of charged states, and of those with a shallow or localised carrier.", "The remaining notes are on the crystal's structure and ground state.", "With spin–orbit coupling a gap in r²SCAN is usually too narrow, so it needn't be nearer the real one than the gap without."], "caution": "Some of these results are doubtful; see the notes after them.", "structure": {"cell": {"a": 7.093, "b": 9.271, "c": 4.714, "beta": 99.98}, "sites": [["Bi", "4g", 0, 0.306, 0], ["Si", "4i", 0.2185, 0, 0.4285], ["O", "2c", 0, 0, 0.5], ["O", "4i", 0.3692, 0, 0.7355], ["O", "8j", 0.2503, 0.1455, 0.251]], "relaxed_in": "r²SCAN", "starting_structure": "a calculated one, made by putting other elements into a structure from the Materials Project or the Crystallography Open Database and relaxing it with the learned potential PET-OMat"}, "values": {"host_band_gap_eV": 3.48, "stable_charges": [0, -1], "further_charges_may_be_stable": true, "transition_levels": [{"charges": "0/-1", "above_valence_band_eV": 0.99, "below_conduction_band_eV": 2.49, "kind": "hole localised at the defect"}], "formation_energy_with_fermi_level_at_valence_band_top_eV": {"0": 3.07, "-1": 4.06}, "formation_energy_with_fermi_level_in_mid_gap_eV": 2.32, "growth_for_these_energies": {"favours_the_defect": "most", "chemical_potentials_from_elements_at_0_K_eV": {"N": -1.03, "O": -2.37}, "in_equilibrium_with": ["the phases into which the crystal would decompose, in its place", "elemental Bi", "N₂ gas at 1000 K and 1 bar", "solid SiO₂ from the Materials Project", "solid Bi₄Si₃O₁₂ from the Materials Project"]}, "unpaired_electrons": {"0": 1, "-1": 0}, "capture_of_a_carrier": {"charge_before": 0, "captures": "electron", "zero_phonon_line_eV": 2.49, "relaxation_energy_eV": 1.11, "mean_phonon_energy_meV": 55, "huang_rhys_factor": null, "classical_barrier_to_nonradiative_capture_eV": 0.43, "emission_peak_if_radiative_eV": 1.38, "emission_width_at_300_K_eV": 0.66}}, "ground_state": {"method": "r²SCAN", "program": "our DFT code", "energy_above_hull_meV_per_atom": 53, "magnetic_order": "none"}, "notes_on_the_results": {"notes": ["Charges from +1 to −1 were calculated, in a supercell of 88 atoms whose images lie 10.8 Å apart. There, at one mean-value k-point, away from Γ, VASP relaxed eleven defect structures with PBEsol, and then, with r²SCAN, the best at each charge that the defect held. A relaxation stops, often at its first step in the second functional, once it is predicted to gain under 4 meV more in the first or 8 meV in the second, and that gain is counted. One that runs out of steps may have up to 50 meV left. The size correction (after Kumagai and Oba) uses a static permittivity of 11 to 26 by axis. Of three sites it is on the one that is lowest at a charge of −1, by 0.00 and 0.32 eV in PBEsol. Its other charges were started only there, and on another site its levels may differ.", "Aligned by the mean electrostatic potential, HSE06's valence-band top lies 0.52 eV below r²SCAN's, and its conduction-band bottom 0.23 eV above r²SCAN's, whose gap is 2.73 eV with the supercell's settings. These values leave out spin–orbit coupling, which narrows the ground state's gap by 0.46 eV. Unless it is said below, a deep level stays put while those edges move, so its depth changes by that edge's shift.", "At the level (0/−1) the hole is localised on a single N (one with 2 Bi and 1 Si neighbours). Its energy is taken from the orbital that it empties, in the distorted cell with that orbital filled, since r²SCAN would spread it out, and moves with the valence-band top from r²SCAN to HSE06. It isn't known whether the defect can turn positive, since no starting structure put a second hole into the first one's distortion.", "At a charge of −1, it has 1 Si at 1.70 Å and 2 Bi at 2.17 to 2.21 Å, where O had 1 Si at 1.62 Å and 1 Bi at 2.34 Å, and lies 0.3 Å off the site, and 2 O atoms have moved 0.6 to 0.7 Å off their sites. At a charge of 0 the defect has the localised hole. 70% of its orbital is on one N, with 7% on one O nearby. The N's bond to Si, of 1.70 Å, lengthens by 0.04 Å, and its 2 bonds to Bi, of 2.17 to 2.21 Å, lengthen by between 0.13 and 0.20 Å. Farther out, one O at 4.97 Å moves most, by 0.28 Å inwards.", "These energies put the crystal 53 meV per atom above its competing phases of other formulas, so it is taken as level with them, which narrows the chemical potentials' range or fixes them.", "At a charge of 0 the defect can capture an electron from the conduction-band bottom, which frees 2.49 eV. The atoms then move, by 5.5 amu^½ Å in mass-weighted distance, and give 1.11 eV to phonons, so the emission peaks at 1.38 eV. Of that relaxation, 0.36 eV is the correction for the cell's size, mostly for the ions' polarisation beyond it. The motion and its forces are only those within the cell. By the forces that set off that motion, the phonons' mean energy is 55 meV, and so the Huang–Rhys factor is 20. That makes the band 0.58 eV wide at half its height in the cold, and 0.66 eV at 300 K. The two states' parabolas cross 0.43 eV up, which is the classical barrier to capture without light. Any error in HSE06's gap passes into these energies. Stiff modes rule the phonons' mean energy, and far softer ones the atoms' motion, so that Huang–Rhys factor can't be trusted. The electron is taken from its band's edge, though by this method it first traps itself in this crystal, by 0.45 eV, which would lower the zero-phonon line by as much. In our tests in GaN, this method's emission peaks were 0.15 to 0.9 eV too low.", "These further numbers aren't settled. A state at a charge of +1 isn't counted, since this method can't put a further, loosely held hole on the same footing as the trapped first one. If it is counted, then by r²SCAN's own states, at +1, 0 and −1, without the trapped one, (+1/0) lies 0.46 eV above the valence-band top.", "Whether the perfect crystal traps a hole as deeply isn't known.", "N₂ and O₂ are taken as no richer than at 1000 K and 1 bar, and all else is at 0 K. No growth is in equilibrium with so unstable a crystal. Its own atoms' chemical potentials are on average 0.05 eV higher than those that are used, and one element's may be many times that, which would shift the formation energies, but not the levels.", "The remaining notes are on the crystal's structure and ground state.", "Without spin–orbit coupling, a wide gap in r²SCAN of an oxide of Bi is typically within about 10% of the measured edge of absorption."]}, "run_times": {"this_property": ["Our DFT code, r²SCAN single point (11 atoms, 75 k-points): 6 s on 4 vCPUs (Intel Xeon 6975P-C).", "Our DFT code, HSE06 single point with band energies (11 atoms, 75 k-points, bands at 2 k-points): 27 s on 16 vCPUs (AMD EPYC).", "Our DFT code, r²SCAN single point with band energies (11 atoms, 128 k-points, bands at 4 k-points): 7 s on 4 vCPUs (Intel Xeon 6975P-C).", "Our DFT code, r²SCAN DFPT Γ-point phonons, permittivity and Born charges with their ground state (11 atoms, 96 k-points, further k-points of its own for the field's response): 25 s on 16 vCPUs (AMD EPYC).", "pydefect, finite-size charge corrections, 19 runs: 2 to 4 s each on 4 vCPUs (AMD EPYC), summing to 51 s.", "Its runs, timed or not, include those on the perfect crystal, and any on an element, but not those behind its hull of competing phases."]}}